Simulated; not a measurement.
{"formula": "CaLaAlO4", "space_group": "I4mm", "property": "lattice thermal conductivity", "of": {"temperature_K": 300}, "method": {"name": "the phonons' Boltzmann equation with three-phonon, four-phonon and isotope scattering, and wave-like tunnelling between branches, on forces from r²SCAN", "program": "The DFT code, phono3py 4.13 and FourPhonon 1.3, with our own scripts for the force constants", "known_error": "In our test of r²SCAN near 300 K on 44 crystals that are bonded in three dimensions, it lay typically 13% above single crystals' measured values and 50% above polycrystals', and one in ten was off by a factor of 2."}, "notes": ["The crystal is taken as perfectly ordered, and any mixing of its elements on one kind of site, as in a solid solution, would usually lower the conductivity, and greatly if their masses differ widely.", "The conductivity is a mean over directions, for the perfect lattice as it is at 0 K, whether or not that survives to this temperature.", "The force constants were fitted to the forces in 148 randomly displaced supercells, with Born charges found by perturbation theory with r²SCAN.", "The strongest bonds set the cubic forces' share, which says little of a loosely held atom.", "The carriers' medians are weighted by the heat that each mode carries, and that of the free path needn't be the product of the other two. These medians follow whichever modes still carry the heat, so more scattering can raise them.", "Branches are counted from the lowest at each wavevector.", "The phonons' mesh has 1,690 wavevectors, and a listed mode's share of the heat is that of all its equivalent wavevectors together. The modes nearest Γ also stand for the longer waves that the mesh misses, so their shares, and those of the lowest frequencies, depend on the mesh.", "Tunnelling between branches is in the conductivity, and is left out of the shares of the heat and of the medians.", "Wavevectors q are in the reciprocal axes of the conventional cell.", "The remaining notes are on the crystal's structure and ground state.", "The gap in r²SCAN is typically 20 to 30% too narrow, by our tests."], "structure": {"cell": {"a": 3.701, "c": 12.346}, "sites": [["Ca", "2a", 0, 0, 0], ["La", "2a", 0, 0, 0.2844], ["Al", "2a", 0, 0, 0.6285], ["O", "2a", 0, 0, 0.4765], ["O", "2a", 0, 0, 0.8103], ["O", "4b", 0, 0.5, 0.1407]], "relaxed_in": "r²SCAN", "starting_structure": "a calculated one, made by putting other elements into a structure from the Materials Project or the Crystallography Open Database and relaxing it with the learned potential PET-OMat"}, "values": {"conductivity_W_per_m_K": 6.8, "conductivity_by_axis_W_per_m_K": {"a": 7.7, "b": 7.7, "c": 4.9}, "isotopically_pure_conductivity_W_per_m_K": 6.8, "conductivity_in_100_nm_grains_W_per_m_K": 4.9, "conductivity_by_axis_within_one_100_nm_grain_W_per_m_K": {"a": 5.8, "b": 5.8, "c": 3.0}, "frequency_below_which_heat_is_carried_in_100_nm_grains_cm-1": {"50%": 122, "90%": 468}, "percent_of_heat_by_the_lowest_three_branches_in_100_nm_grains": 52, "lattice_thermal_diffusivity_mm2_per_s": 2.5, "isochoric_heat_capacity_MJ_per_m3_K": 2.68, "heat_carriers": {"median_free_path_nm": 24, "median_speed_km_per_s": 3.9, "median_lifetime_ps": 6.5, "percent_of_heat_capacity_that_carries_half_the_heat": 0.94}, "frequency_below_which_heat_is_carried_cm-1": {"50%": 83, "90%": 436}, "percent_of_heat_by_frequency_cm-1": {"0 to 100": 57, "100 to 200": 12, "200 to 300": 9, "300 to 400": 7, "400 to 500": 9, "500 to 600": 2, "over 600": 3}, "percent_of_heat_by_branch": {"1": 19, "2": 26, "3": 20, "4": 0, "5": 2, "6": 2, "7 to 21": 31}, "modes_that_carry_the_most_heat": [{"branch": 3, "at": "q = (1/13, 0, 1/5)", "equivalent_wavevectors": 8, "frequency_cm-1": 66, "speed_km_per_s": 7.1, "lifetime_ps": 16, "percent_of_heat": 4.8}, {"branch": 1, "at": "q = (1/13, 0, 0)", "equivalent_wavevectors": 4, "frequency_cm-1": 30, "speed_km_per_s": 4.4, "lifetime_ps": 52, "percent_of_heat": 3.7}, {"branch": 3, "at": "q = (1/13, 0, 0)", "equivalent_wavevectors": 4, "frequency_cm-1": 50, "speed_km_per_s": 7.0, "lifetime_ps": 20, "percent_of_heat": 3.5}, {"branch": 2, "at": "q = (1/13, 0, 1/5)", "equivalent_wavevectors": 8, "frequency_cm-1": 39, "speed_km_per_s": 4.2, "lifetime_ps": 28, "percent_of_heat": 2.9}, {"branch": 3, "at": "q = (1/13, 1/13, 1/5)", "equivalent_wavevectors": 8, "frequency_cm-1": 82, "speed_km_per_s": 6.3, "lifetime_ps": 11, "percent_of_heat": 2.3}, {"branch": 2, "at": "q = (0, 0, 1/5)", "equivalent_wavevectors": 2, "frequency_cm-1": 24, "speed_km_per_s": 4.3, "lifetime_ps": 97, "percent_of_heat": 2.3}, {"branch": 1, "at": "q = (0, 0, 1/5)", "equivalent_wavevectors": 2, "frequency_cm-1": 24, "speed_km_per_s": 4.3, "lifetime_ps": 97, "percent_of_heat": 2.3}, {"branch": 2, "at": "q = (1/13, 0, 0)", "equivalent_wavevectors": 4, "frequency_cm-1": 32, "speed_km_per_s": 4.4, "lifetime_ps": 32, "percent_of_heat": 2.3}], "heat_capacity_weighted_anharmonic_linewidth_percent_of_frequency": 2.9, "cubic_forces_at_classical_thermal_displacements_percent_of_harmonic": 10, "four_phonon_percent_of_heat_carrying_phonons_scattering": 12, "tunnelling_percent_of_conductivity": 7}, "ground_state": {"method": "r²SCAN", "program": "dft", "energy_above_hull_meV_per_atom": 29, "magnetic_order": "none"}, "notes_on_the_results": {"notes": ["The conductivity would be 15% higher without four-phonon scattering, and 1% lower in the relaxation-time approximation.", "Our own correction for the longest sound waves, which phono3py's mesh samples poorly, gives 12% of the conductivity.", "The grains' walls are taken to scatter every phonon. The conductivity in grains includes 0.50 W/(m K) of tunnelling, which was calculated again with the walls' scattering added to the modes' widths. The values by axis within one grain include tunnelling.", "Tunnelling isn't calculated again for the mean values without four-phonon scattering and with one isotope of each element, but is held at 0.50 W/(m K).", "By the fitted force constants, the lowest optical mode at Γ is 139 cm⁻¹, moving the atoms mostly perpendicular to c, with 56% of its kinetic energy on Ca and 36% on La; and the lowest mode of the waves that double the cell, at the zone-boundary point q = (0, 0, 1), is 81 cm⁻¹, moving the atoms mostly perpendicular to c, with 81% of its kinetic energy on La and 11% on O. A mode can be low because its atoms are heavy, so these shares needn't show which atom is held most loosely.", "A separate calculation of its harmonic spectrum, by frozen waves, found no imaginary mode at its own wavevectors."]}, "run_times": {"this_property": ["Drawing of randomly displaced supercells: 1 s on 4 vCPUs (AMD EPYC).", "r²SCAN single point, 152 runs: from 6 s (21 atoms, 12 k-points) to 26 s (35 atoms, 16 k-points) on 4 vCPUs (AMD EPYC), summing to 29 min.", "r²SCAN DFPT permittivity and Born charges with their ground state (7 atoms, 100 k-points, further k-points of its own for the field's response): 15 s on 4 vCPUs (AMD EPYC).", "phono3py and FourPhonon, phonon Boltzmann transport with three-phonon scattering and randomly sampled four-phonon processes, after a fit of force constants to given forces (7 atoms, 1,690 three-phonon q-points): 4.7 min on 16 vCPUs (AMD EPYC).", "Together these used 3.2 vCPU-hours."]}}